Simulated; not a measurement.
{"formula": "Rb3SmY2S6", "space_group": "C2/m", "property": "effective masses", "method": {"name": "r²SCAN+rVV10 without spin–orbit coupling or phonons, as the bare bands' conductivity masses, averaged over each edge's carriers at 300 K", "program": "Our DFT code and BoltzTraP2 26.3.1", "known_error": "We have no test with 4f electrons in the core, and in our tests against HSE06 with spin–orbit coupling, r²SCAN's mean masses were 8% off for the electrons of 12 semiconductors and 13% off for the holes of nine, which were mostly too light."}, "notes": ["A carrier's mass is the harmonic mean over directions.", "The distance to the next band is the least at one k-point, among the states within 0.1 eV of the edge.", "Real 4f levels, which are left out, can lie within the gap, and then take the place of a band edge.", "Coordinates of k are in the reciprocal axes of the conventional cell.", "The remaining notes are on the crystal's structure and ground state.", "Sm is calculated as trivalent, with its 4f electrons held in the core, so their moment and levels are left out. Its PAW file is pslibrary's, regenerated with an added f projector that was set by agreement with VASP.", "Sm's empty 4f level may really lie below the conduction band, and narrow the gap.", "The gap in r²SCAN+rVV10 is usually too narrow, unless a real 4f level lies inside it."], "values": {"electron_mass_mₑ": 0.56, "electron_masses_by_direction_mₑ": {"along a": 0.51, "along b": 0.51, "normal to the ab plane": 0.69}, "electron_density_of_states_mass_mₑ": 1.4, "effective_density_of_conduction_states_at_300_K_per_cm3": 4e+19, "conduction_bottom_at": "zone-boundary point k = (0.5, 0.5, −0.5)", "distance_to_the_next_conduction_band_eV": 0.46, "hole_mass_mₑ": 0.95, "hole_masses_by_direction_mₑ": {"along b": 0.68, "along a": 0.68, "normal to the ab plane": 4.4}, "hole_density_of_states_mass_mₑ": 1.8, "effective_density_of_valence_states_at_300_K_per_cm3": 6e+19, "valence_top_at": "Γ", "distance_to_the_next_valence_band_eV": 0.0}, "structure": {"cell": {"a": 7.058, "b": 12.225, "c": 7.969, "beta": 107.18}, "sites": [["Rb", "2a", 0, 0, 0], ["Rb", "4g", 0, 0.3342, 0], ["Sm", "2d", 0, 0.5, 0.5], ["Y", "4h", 0, 0.1667, 0.5], ["S", "4i", 0.2268, 0, 0.6951], ["S", "8j", 0.2342, 0.3309, 0.6953]], "relaxed_in": "r²SCAN+rVV10", "starting_structure": "a calculated one from the Alexandria database"}, "ground_state": {"method": "r²SCAN+rVV10", "program": "our DFT code", "energy_above_hull_meV_per_atom": 1, "magnetic_order_without_4f_moments": "none"}, "notes_on_the_results": {"notes": ["Two bands meet at the valence top, to within 5 meV."]}, "run_times": {"this_property": ["Our DFT code, r²SCAN+rVV10 single point with band energies, 6 runs (12 atoms, 30 k-points): from 8 s (bands at 259 k-points) to 24 s (bands at 320 k-points) on 16 vCPUs, summing to 92 s.", "BoltzTraP2, band interpolation and Boltzmann transport (12 atoms, 6 bands, 679 irreducible k-points): 38 s on 4 vCPUs (AMD EPYC).", "Together these used 27 vCPU-minutes."]}}